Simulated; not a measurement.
{"step": "Si–H → bare Si + H on a nearby anion", "site": "a dangling bond on Si, backed by two N and one O", "place": "4.1 Å into the amorphous Si₄O₅N₂ from interface 1, Si(001) under Si₄O₅N₂", "stack": "Si₄O₅N₂ on Si(001)", "series": ["the step X–H → bare X + H on a nearby anion (X is the site's own atom), at the dangling bonds in a stack of Si₄O₅N₂ on Si(001)"], "model": "The clean cell has 236 atoms and is 11.5 × 11.5 Å in the plane. It repeats 18 Å of Si and 11 Å of amorphous Si₄O₅N₂, with no vacuum. In the plane the Si has r²SCAN's lattice constant (a = 5.444 Å). The film is one small, fully bonded network of about 2.4 g/cm³, which stands in for the glass. The channel's atoms with one, two and three bonds to O or N number 4, 4 and 1 at interface 1, and 4, 5 and 3 at interface 2. The cell is one of 48 networks that were annealed by switching bonds under a model of springs, with six H atoms on chosen sorts of site. The learned potential PET-MAD relaxed the lowest, and r²SCAN chose among eight for a low energy, a clean gap, a small field in the channel and a usual density. The cell was aged until 47 anneals and pushes with PET-MAD proposed nothing that r²SCAN put 0.01 eV lower. r²SCAN then relaxed its atoms and its period. A real interface has many local structures, and this is only one.", "method": "Plane-wave PAW DFT in our DFT code, with waves that fade out about a cutoff of 510 eV and end at 561, the one k-point (¼, ¼, ¼) and 0.01 eV of Gaussian smearing. A model of springs sketched routes for this step, with its possible partners and the sides from which they meet. A learned potential followed those, and proposed 3 routes. The meta-GGA r²SCAN took a single point at each one's top, and relaxed the ends of the lowest 2, with all atoms free in a fixed lattice. It ran a climbing-image nudged elastic band of five inner images on 1 of them. The screened hybrid HSE06 then relaxed that route's ends and band again. The values in the double range-separated hybrid HISS are single points on HSE06's structures. The values in the GGA RPBE are single points on r²SCAN's structures. The periodic images of each stage's fitted dipole are removed by this study's own model of layered dielectrics. Every functional's start, top and end were solved with a search for lower electronic states. This is one step at one site of one model, and another mechanism can be lower. The energies have no vibrations, tunnelling or temperature.", "known_errors": "Against 10 measured activation energies of H₂'s reaction with dangling bonds and of the H's loss, with zero-point terms, HSE06 was 0.35 eV off on average (16% of their size). That missed our marks, but beat predicting no change between like cases. The others' mean misses were: HISS 0.36 eV (17%), r²SCAN 0.39 eV (18%). At the Si and Ge of a channel, its barriers counted from H₂ in the gas were on average 0.33 eV too low (21%), and its energies to free an H atom 0.48 eV too high (18%). Some of the measured barriers count from H₂ dissolved in the oxide, which could move that first error by 0.1 eV (6%) either way. Those are all in Si, SiGe, SiC or SiO₂, and no other material's, passivant's or step's energy was checked. In 162 cases drawn at random, a wider search from another seed found a top over 0.1 eV lower in r²SCAN for 11, by up to 1.05 eV (65% of its barrier). In 124 cases, VASP's r²SCAN barrier on the same structures differed by 0.01 eV on average (0.9%).", "notes": ["In HSE06 and r²SCAN the program warned that an end may lie above its minimum, which would make the barrier from it too low.", "In HSE06 the path from the end has to climb at least 2.01 eV out of a well past the top, which is more than its barrier. So no rate is given that way.", "In HSE06 the path passes a well of at least 2.01 eV, so it is more than one step, and only one of its tops was climbed.", "In HSE06 the path dips at least 1.11 eV under its start on that side of the top, so the barrier from that dip is higher.", "In r²SCAN the path from the end has to climb at least 2.02 eV out of a well past the top, which is more than its barrier. So no rate is given that way.", "In r²SCAN the path passes a well of at least 2.02 eV, so it is more than one step, and only one of its tops was climbed.", "In r²SCAN the path dips at least 1.13 eV under its start on that side of the top, so the barrier from that dip is higher."], "conventions": "The reaction energy is the end's less the start's. Each is this route's own local minimum, with the reactants or the products side by side, and their lowest form can lie well under it. Atoms keep their numbers in the clean stack, but for added ones and the site's own H, which follow those, and z runs across the layers. Each near atom is given in one periodic image, so a bond may cross the cell's edge. An IAO charge is an atom's charge in our DFT code's intrinsic atomic orbitals.", "bonds_in_HSE06": {"broken": ["N132–Si147", "Si147–H237"], "formed": ["N132–H237"]}, "barrier_eV": {"HSE06": 1.76, "HISS": 2.0, "r²SCAN": 1.7, "RPBE": 1.47}, "reverse_barrier_eV": {"HSE06": 1.43, "HISS": 1.59, "r²SCAN": 1.3, "RPBE": 1.2}, "reaction_energy_eV": {"HSE06": 0.34, "HISS": 0.41, "r²SCAN": 0.4, "RPBE": 0.27}, "agreement_of_the_functionals": {"spread_of_the_barrier": "0.53 eV, or 30% of HSE06's barrier", "all_give_the_reaction_energy_one_sign": true}, "paths": {"HSE06": {"distance_along_it_angstrom": [0.0, 1.31, 2.93, 4.38, 5.78, 7.23, 8.68], "uncorrected_energy_eV": [0.0, 0.43, 0.9, -0.35, -1.11, 1.76, 0.34], "lengths_angstrom": {"N132–Si147": [1.8, 1.82, 1.8, 1.77, 1.77, 2.23, 2.83], "N132–H237": [2.58, 2.42, 2.34, 2.48, 2.63, 1.45, 1.02], "Si147–H237": [1.46, 1.48, 1.5, 1.47, 1.47, 1.58, 2.88]}}, "r²SCAN": {"distance_along_it_angstrom": [0.0, 1.66, 3.0, 4.68, 6.0, 7.6, 9.07], "uncorrected_energy_eV": [0.0, 0.63, 0.89, -0.59, -1.13, 1.7, 0.4], "lengths_angstrom": {"N132–Si147": [1.8, 1.82, 1.8, 1.77, 1.77, 2.28, 2.85], "N132–H237": [2.58, 2.39, 2.35, 2.52, 2.68, 1.46, 1.02], "Si147–H237": [1.46, 1.49, 1.5, 1.47, 1.47, 1.58, 2.91]}}}, "hydrogen's_vibrations_in_r²SCAN": {"moving_atoms_with_all_others_held": ["H237"], "harmonic_modes_per_cm": {"start": [712, 1065, 2272], "top": ["1260i", 847, 1839], "end": [524, 1158, 3357]}, "zero_point_energy_to_add_eV": {"barrier": {"H": -0.085, "D": -0.06}, "reverse_barrier": {"H": -0.146, "D": -0.103}, "reaction_energy": {"H": 0.061, "D": 0.043}}}, "electrons_in_HSE06": {"gap of Si, eV": 1.13, "start": {"iao_charges": {"H237": -0.2, "Si147": 1.41, "N132": -1.1}}, "top": {"iao_charges": {"H237": 0.14, "Si147": 1.07, "N132": -1.08}, "localised orbitals over the valence edge of Si": [{"eV": -1.44, "spin": "both", "filling": 1.0, "largest_shares": {"Si147": 0.1, "N132": 0.09, "H237": 0.07, "N140": 0.03}}]}, "end": {"iao_charges": {"H237": 0.33, "Si147": 0.83, "N132": -1.04}, "localised orbitals over the valence edge of Si": [{"eV": -1.38, "spin": "both", "filling": 1.0, "largest_shares": {"Si147": 0.31, "N140": 0.08}}]}}, "ends_in_HSE06": {"start": [{"atom": "H237", "bonds_angstrom": {"Si147": 1.464}}, {"atom": "Si147", "bonds_angstrom": {"H237": 1.464, "O186": 1.631, "N140": 1.717, "N132": 1.801}, "bond_angles_degrees": [88.1, 102.6, 103.8, 112.8, 116.0, 132.8]}, {"atom": "N132", "bonds_angstrom": {"Si180": 1.73, "Si163": 1.779, "Si147": 1.801}, "bond_angles_degrees": [83.8, 126.8, 127.9]}], "end": [{"atom": "H237", "bonds_angstrom": {"N132": 1.017}}, {"atom": "Si147", "bonds_angstrom": {"O186": 1.63, "N140": 1.793}, "bond_angles_degrees": [103.8]}, {"atom": "N132", "bonds_angstrom": {"H237": 1.017, "Si180": 1.724, "Si163": 1.743}, "bond_angles_degrees": [109.6, 110.9, 135.9]}]}, "near_atoms_in_HSE06_angstrom": {"start": {"H237": [-1.25, -3.13, 0.85], "N132": [-0.68, -1.12, -0.66], "Si147": [-0.28, -2.03, 0.84], "N140": [1.21, -2.47, 0.1], "Si180": [-2.23, -0.6, -1.21], "Si163": [0.38, -2.32, -1.45], "O191": [-2.83, 0.66, -0.27], "O186": [-0.2, -1.6, 2.41], "O205": [1.88, 0.3, -2.9], "O222": [-2.17, 0.07, -2.69], "Si167": [2.89, -2.45, 0.0], "N125": [1.49, -2.29, -2.81], "N134": [-3.11, -2.15, -1.29], "Si182": [2.74, -1.05, -2.64], "N139": [-0.6, -3.74, -1.62], "H146": [2.92, 0.73, 3.11], "O189": [3.83, -1.98, 1.22], "Si183": [-0.57, -2.6, 3.68], "Si118": [-2.31, -3.69, -1.88], "Si114": [1.47, 0.8, -4.45], "O209": [-1.65, -3.7, 3.13], "H119": [-2.42, -1.95, -4.22], "Si160": [0.27, -5.24, -1.68], "Si155": [-3.15, -4.31, 2.92], "N129": [-2.96, -5.2, -1.19], "O212": [-3.6, -4.83, 1.43], "Si171": [-4.25, -5.0, -0.06]}, "top, those over 0.1 Å from the start": {"H237": [0.0, 0.0, 0.0], "N132": [-0.64, -0.95, -0.88], "Si147": [0.46, -1.07, 1.06], "N140": [1.31, -2.27, 0.14], "Si163": [0.36, -2.28, -1.33], "O222": [-2.37, 0.12, -2.74], "Si167": [2.98, -2.42, -0.04], "N139": [-0.6, -3.72, -1.44], "O209": [-1.64, -3.73, 3.03]}, "end, those over 0.1 Å from the start": {"H237": [-0.07, -0.02, -1.29], "N132": [-0.63, -0.86, -1.16], "Si147": [0.75, -0.94, 1.3], "N140": [1.32, -2.17, 0.14], "Si180": [-2.31, -0.52, -1.35], "Si163": [0.39, -2.26, -1.32], "O186": [-0.08, -1.81, 2.41], "O222": [-2.54, 0.16, -2.79], "Si167": [2.99, -2.4, -0.06], "N125": [1.53, -2.33, -2.71], "N139": [-0.59, -3.68, -1.4], "Si183": [-0.54, -2.72, 3.66], "Si160": [0.26, -5.19, -1.57]}}, "run_times": ["r²SCAN relaxation in our DFT code (236 atoms): 60 s on 16 vCPUs (AMD EPYC).", "r²SCAN single point with a search for lower states in our DFT code, 4 runs (236 atoms): 93 to 601 s each on 16 vCPUs (AMD EPYC, Intel Xeon).", "sketches of the reaction's routes from a model of springs: 3 s on 2 vCPUs (AMD EPYC).", "searches for saddles and their ends with a learned potential, and not DFT (236 atoms): 35 s on one shared H100.", "r²SCAN single point in our DFT code, 3 runs (236 atoms): 32 to 98 s each on 16 vCPUs (AMD EPYC, Intel Xeon).", "r²SCAN relaxation of a reaction's end in our DFT code, 6 runs (236 atoms): 62 to 325 s each on 16 vCPUs (AMD EPYC, Intel Xeon).", "r²SCAN elastic band in our DFT code (236 atoms): 1,302 s on 16 vCPUs (Intel Xeon).", "HSE06 relaxation in our DFT code (236 atoms): 245 s on 16 vCPUs (AMD EPYC).", "HSE06 single point with a search for lower states in our DFT code (236 atoms): 29 s on one H200.", "HSE06 relaxation of a reaction's end in our DFT code (236 atoms): 13 s on one H100.", "HSE06 relaxation of a reaction's end in our DFT code (236 atoms): 345 s on 16 vCPUs (Intel Xeon).", "HSE06 elastic band in our DFT code (236 atoms): 94 s on one H100.", "HSE06 single point with a search for lower states in our DFT code, 3 runs (236 atoms): 30 to 33 s each on one H100.", "HISS single point with a search for lower states in our DFT code, 3 runs (236 atoms): 44 to 61 s each on one H100.", "HISS single point with a search for lower states in our DFT code (236 atoms): 48 s on one H200.", "RPBE single point with a search for lower states in our DFT code, 4 runs (236 atoms): 75 to 159 s each on 16 vCPUs (AMD EPYC, Intel Xeon).", "r²SCAN displacements of hydrogen in our DFT code, 3 runs (236 atoms): 110 to 436 s each on 16 vCPUs (AMD EPYC, Intel Xeon)."]}